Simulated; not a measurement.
{"formula": "Cr2Sb3", "space_group": "C2/m", "property": "magnetic ground state among collinear orders", "method": {"name": "r²SCAN", "program": "dft", "known_error": "On metals of V to Ni other than oxides and halides in our tests, it told rightly whether a magnet has a net moment or is an antiferromagnet in 82 of 96, made strong magnets' net moments 14% too large on average, and gave moments to 13 of 22 that have no magnetic order. Its competing phases and elements may have used any of our builds. Put on one zero, their energies agreed within 0.13 meV per atom in nine of ten, but about one magnetic run in fifty ended in another state."}, "notes": ["The moments are spins alone, and a site's is that within a sphere whose radius is about 0.4 of its atom's shortest bond.", "A label such as Cr1 counts that element's sites, in the structure's order.", "The values with spin–orbit coupling rest on a further run, with no atom moved and the spins started along c. All the others leave it out.", "r²SCAN puts the magnetic metals Cr, Fe and Co too low in energy beside many of their compounds, so one that has been made can seem unstable, most of all where that element is among its competing phases.", "Plain r²SCAN's moments in the antiferromagnetic metals that we tested were about right where the measured ones are large, but 1 to 2 μB too high where those are about 2 μB or less. Plain r²SCAN also gives moments, small or large, to many metals that have no magnetic order.", "r²SCAN's large moments on Cr made several metals' volumes over 5% too large in our tests."], "caution": "Some of these results are doubtful; see the notes after them.", "values": {"magnetic_order": "antiferromagnetic", "kind_of_order_is_decided_in_this_method": true, "net_moment_μB_per_formula_unit": 0.0, "site_moments_μB": {"Cr1": [3.31, -3.31], "Cr2": [3.15, -3.15], "Sb1": [0.23, -0.23], "Sb2": [0.05, -0.05]}, "with_spin_orbit": {"sizes_of_spin_moments_μB": {"Cr": {"from": 3.16, "to": 3.31}, "Sb": {"from": 0.0, "to": 0.22}}}, "without_it_on_the_same_k_points": {"sizes_of_spin_moments_μB": {"Cr": {"from": 3.15, "to": 3.31}, "Sb": {"from": 0.0, "to": 0.22}}}, "list_of_orders": [{"order": "the ground state's order (spins opposed in all of the Cr1–Cr2 pairs at 3.01 Å, none of the Cr2–Cr2 pairs at 3.22 Å, none of the Cr1–Cr1 pairs at 4.31 Å and none of the Cr1–Cr2 pairs at 4.88 Å)", "energy_meV_per_magnetic_atom": -135}, {"order": "spins opposed in all of the Cr1–Cr2 pairs at 3.01 Å, none of the Cr2–Cr2 pairs at 3.22 Å, none of the Cr1–Cr1 pairs at 4.31 Å and all of the Cr1–Cr2 pairs at 4.88 Å", "energy_meV_per_magnetic_atom": -70}, {"order": "spins opposed in all of the Cr1–Cr2 pairs at 3.01 Å, all of the Cr2–Cr2 pairs at 3.22 Å, all of the Cr1–Cr1 pairs at 4.31 Å and none of the Cr1–Cr2 pairs at 4.88 Å", "energy_meV_per_magnetic_atom": -38}, {"order": "parallel spins", "energy_meV_per_magnetic_atom": 0}]}, "structure": {"cell": {"a": 13.386, "b": 4.084, "c": 9.261, "beta": 113.66}, "sites": [["Cr", "4i", 0.1105, 0, 0.3304], ["Cr", "4i", 0.2376, 0, 0.126], ["Sb", "4i", 0.1116, 0, 0.8059], ["Sb", "4i", 0.3372, 0, 0.4514], ["Sb", "4i", 0.3984, 0, 0.8698]], "relaxed_in": "r²SCAN", "starting_structure": "a guess, made by putting other elements into a known structure and scaling its cell"}, "ground_state": {"method": "r²SCAN", "program": "dft", "energy_above_hull_meV_per_atom": 115}, "notes_on_the_results": {"notes": ["By their coarse meshes of k-points, the list's energies can be several meV off.", "The crystal's relaxation moved far from the starting structure.", "Spins are opposed in all of the Cr1–Cr2 pairs at 3.01 Å and in none of the Cr2–Cr2 pairs at 3.22 Å. The spins form alternating (100) layers, 1.7 to 2.7 Å apart.", "This is the lowest state found from 39 collinear starts. The list's distances and energies, per Cr, are from rougher runs with fewer k-points, on one structure close to the final one. With the two compared states relaxed and with the full k-points, this state lies 82 meV per Cr below parallel spins. The list leaves out further states, from −36 up."]}}